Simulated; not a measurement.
{"series": "Ba on Zn's site in different crystals", "what_changes": "the host, in order of its band gap", "about": "These values are gathered from the members' own records, and the series may have further members that aren't given here. A pair of members is compared in the methods that have both. The methods disagree on it if two put it in opposite orders, each by more than any stated margin, and it's otherwise too close to tell if one is within that margin. Signs are counted likewise. A percentage is null where the mean size is within the margin. Agreement between methods doesn't show that they're right.", "quantities": [{"quantity": "the donor level, at which it stops being positive, in eV below the conduction-band bottom", "methods_and_checks": ["Each member is one guest atom in a supercell at one k-point, corrected for the cell's size, and usually by a larger cell in r²SCAN, which in narrow gaps has four. With VASP its structures were searched for in PBEsol and relaxed in r²SCAN, with rVV10 where that is named. The hybrids HSE06 and DD-RSH-CAM, in our DFT code, start mainly from those and from each other's, and r²SCAN's levels are set against HSE06's band edges, so the three aren't independent. Spin–orbit coupling is left out. Where an element has several sites, members may be on different ones. A value that isn't settled is left out, and the members' own records have further doubts. On 104 measured levels r²SCAN was 14% of the gap off on average, which passed our mark. It missed on 3d metals on a site and in Ge. On 105 measured levels HSE06 was 13% of the gap off on average, which passed our mark. It missed on 3d metals on a site, on interstitials and in Ge. On 98 measured levels DD-RSH-CAM was 16% of the gap off on average, which passed our mark. It missed on 3d metals on a site, on interstitials, in Ge, on single acceptors, on interstitial hydrogen and on 3d metals. The tests of the method as it's run here weren't blind: the calculation, and our rules for which values count, were refined after results on those cases had been seen, though nothing was fitted to them. In earlier blind tests against measurement, all three passed our mark on hydrogen and missed it on single donors, and r²SCAN passed it on 3d metals and missed it on single acceptors. A level in the gap is never negative, so the tally of signs says nothing here."], "members": [{"member": "ZnInGaO4 (R3m)", "note": "It rests on a trapped carrier's orbital in r²SCAN.", "r²SCAN": 2.62, "HSE06": 2.9, "DD-RSH-CAM": 3.06}, {"member": "ZnSe (F-43m)", "note": "It rests on a trapped carrier's orbital in r²SCAN.", "r²SCAN": 2.07, "HSE06": 2.24, "DD-RSH-CAM": 2.57}, {"member": "MgZn7Se8 (F-43m)", "note": "It rests on a trapped carrier's orbital in r²SCAN. It isn't settled in HSE06.", "r²SCAN": 2.21, "DD-RSH-CAM": 2.8}, {"member": "Zn2SnO4 (P4_122)", "note": "It rests on a trapped carrier's orbital in r²SCAN.", "r²SCAN": 2.64, "HSE06": 3.12, "DD-RSH-CAM": 3.57}, {"member": "MgZn3Se4 (P-43m)", "note": "It rests on a trapped carrier's orbital in r²SCAN.", "r²SCAN": 2.39, "HSE06": 2.6, "DD-RSH-CAM": 3.03}, {"member": "Zn4SeS3 (P-43m)", "note": "It rests on a trapped carrier's orbital in r²SCAN. None is counted, though there may be one, in HSE06.", "r²SCAN": 2.89, "DD-RSH-CAM": 3.35}, {"member": "MgZnSe2 (P-4m2)", "note": "It rests on a trapped carrier's orbital in r²SCAN+rVV10. It isn't settled in HSE06 and DD-RSH-CAM.", "r²SCAN+rVV10": 2.62}, {"member": "MgZnO2 (Pmc2_1)", "note": "It rests on a trapped carrier's orbital in r²SCAN.", "r²SCAN": 3.23, "HSE06": 3.64, "DD-RSH-CAM": 4.01}, {"member": "ZnS (F-43m)", "r²SCAN": 3.03, "HSE06": 3.16, "DD-RSH-CAM": 3.4}], "agreement": {"margin": 0.05, "all methods": {"on_each_member's_sign": {"agree": 8, "disagree": 0}, "on_each_pair's_order": {"agree": 23, "disagree": 2, "too_close_to_tell": 3}}, "DD-RSH-CAM against r²SCAN": {"on_each_member's_sign": {"agree": 8, "disagree": 0}, "on_each_pair's_order": {"agree": 23, "disagree": 2, "too_close_to_tell": 3}, "mean_difference": 0.589, "mean_absolute_difference_as_percent_of_the_mean_size": 22.3, "mean_absolute_difference_in_changes_between_members_as_percent_of_their_mean_size": 45.5}, "HSE06 against r²SCAN": {"on_each_member's_sign": {"agree": 6, "disagree": 0}, "on_each_pair's_order": {"agree": 13, "disagree": 0, "too_close_to_tell": 2}, "mean_difference": 0.28, "mean_absolute_difference_as_percent_of_the_mean_size": 10.5, "mean_absolute_difference_in_changes_between_members_as_percent_of_their_mean_size": 32.8}}}, {"quantity": "formation energy from the elements at 0 K, with the Fermi level in mid-gap, in eV", "methods_and_checks": ["The guest comes from its element at 0 K, and any atom that it replaces returns to its own, so no compound limits their chemical potentials. The Fermi level is in the middle of HSE06's gap, and each method has its own lowest charge there. The elements have r²SCAN's structures and magnetic orders in each method, but for weak moments and moves worth under 0.05 eV, and any change that r²SCAN found in a larger supercell is added in each. Unless it's noted otherwise, the r²SCAN and rev-vdW-DF2 values are VASP's, shifted by our DFT code's difference from it on single points in r²SCAN. The HSE06 value comes from the same code and supercells as its levels, with no dispersion forces. The rev-vdW-DF2 value comes from single points in VASP on r²SCAN's structures and spins, at each charge within 0.5 eV of the lowest in r²SCAN. HSE06's and rev-vdW-DF2's formation energies haven't been checked against measurements."], "members": [{"member": "ZnInGaO4 (R3m)", "r²SCAN": -0.52, "HSE06": -0.32, "rev-vdW-DF2": -0.55}, {"member": "ZnSe (F-43m)", "r²SCAN": -0.69, "HSE06": -0.41, "rev-vdW-DF2": -0.64}, {"member": "MgZn7Se8 (F-43m)", "r²SCAN": -0.95, "HSE06": -0.65, "rev-vdW-DF2": -0.73}, {"member": "Zn2SnO4 (P4_122)", "r²SCAN": -1.35, "HSE06": -1.17, "rev-vdW-DF2": -1.22}, {"member": "MgZn3Se4 (P-43m)", "r²SCAN": -1.1, "HSE06": -0.83, "rev-vdW-DF2": -0.88}, {"member": "MgZnSe2 (P-4m2)", "r²SCAN+rVV10": -1.44, "rev-vdW-DF2": -1.08}, {"member": "MgZnO2 (Pmc2_1)", "r²SCAN": -0.51, "HSE06": -0.25, "rev-vdW-DF2": -0.49}, {"member": "ZnS (F-43m)", "r²SCAN": -0.42, "HSE06": -0.17, "rev-vdW-DF2": -0.41}], "agreement": {"margin": 0.1, "all methods": {"on_each_member's_sign": {"agree": 8, "disagree": 0}, "on_each_pair's_order": {"agree": 16, "disagree": 0, "too_close_to_tell": 5}}, "r²SCAN against rev-vdW-DF2": {"on_each_member's_sign": {"agree": 7, "disagree": 0}, "on_each_pair's_order": {"agree": 16, "disagree": 0, "too_close_to_tell": 5}, "mean_difference": -0.0886, "mean_absolute_difference_as_percent_of_the_mean_size": 13.8, "mean_absolute_difference_in_changes_between_members_as_percent_of_their_mean_size": 37.8}, "HSE06 against rev-vdW-DF2": {"on_each_member's_sign": {"agree": 7, "disagree": 0}, "on_each_pair's_order": {"agree": 17, "disagree": 0, "too_close_to_tell": 4}, "mean_difference": 0.16, "mean_absolute_difference_as_percent_of_the_mean_size": 22.8, "mean_absolute_difference_in_changes_between_members_as_percent_of_their_mean_size": 32.4}}}]}